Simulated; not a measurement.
{"formula": "ZnGa4As4S", "space_group": "R3m", "property": "point defect", "of": {"defect": "interstitial H"}, "method": {"name": "r²SCAN supercell at one k-point, searched from several starting structures in PBEsol, corrected for its size, and set against HSE06's band edges", "program": "VASP 6.6.1, with our DFT code for the band edges and the permittivity, and pydefect 0.10.1 for the correction", "known_error": "Hydrogen's levels were 0.07 eV from measured ones on average in eight semiconductors; formation energies were 0.5 eV off for Schottky and Frenkel pairs, nearly all in halides, and a like calculation of neutral oxygen vacancies was 0.8 eV off."}, "notes": ["Charges from +1 to −1 were calculated, in a supercell of 70 atoms whose images lie 10.5 Å apart. There, at one mean-value k-point, away from Γ, VASP relaxed twelve defect structures with PBEsol, and then, with r²SCAN, the best at each charge that the defect held. A relaxation stops, often at its first step in the second functional, once it is predicted to gain under 4 meV more in the first or 8 meV in the second, and that gain is counted. One that runs out of steps may have up to 50 meV left. The size correction (after Kumagai and Oba) uses a static permittivity of 12.3 to 12.8 by axis.", "H₂ is taken as no richer than at 1000 K and 1 bar, and all else is at 0 K. Steam and hydrogen's other gaseous compounds are counted only as solids at 0 K, so in a crystal that hydrogen reduces easily the true formation energy is higher.", "Only its likeliest places were calculated, so a lower one may have been missed. Only the nearest neighbours are listed, so longer bonds may be left out."], "structure": {"cell": {"a": 3.977, "c": 48.6}, "sites": [["Zn", "3a", 0, 0, 0], ["Ga", "3a", 0, 0, 0.1994], ["Ga", "3a", 0, 0, 0.3978], ["Ga", "3a", 0, 0, 0.6003], ["Ga", "3a", 0, 0, 0.7985], ["As", "3a", 0, 0, 0.1486], ["As", "3a", 0, 0, 0.5496], ["As", "3a", 0, 0, 0.7477], ["As", "3a", 0, 0, 0.9505], ["S", "3a", 0, 0, 0.3501]], "relaxed_in": "r²SCAN", "starting_structure": "a calculated one, made by putting other elements into a structure from the Materials Project or the Crystallography Open Database and relaxing it with the learned potential PET-OMat"}, "values": {"host_band_gap_eV": 1.42, "stable_charges": [1, -1], "transition_levels": [{"charges": "+1/-1", "above_valence_band_eV": 0.7, "below_conduction_band_eV": 0.72}], "formation_energy_with_fermi_level_at_valence_band_top_eV": {"+1": 1.29, "-1": 2.69}, "formation_energy_with_fermi_level_in_mid_gap_eV": 1.98, "growth_for_these_energies": {"favours_the_defect": "most", "chemical_potentials_from_elements_at_0_K_eV": {"H": -0.71}, "in_equilibrium_with": ["H₂ gas at 1000 K and 1 bar"]}}, "ground_state": {"method": "r²SCAN", "program": "our DFT code", "energy_above_hull_meV_per_atom": 22, "magnetic_order": "none"}, "notes_on_the_results": {"notes": ["Aligned by the mean electrostatic potential, HSE06's valence-band top lies 0.16 eV below r²SCAN's, and its conduction-band bottom 0.24 eV above r²SCAN's, whose gap is 1.02 eV with the supercell's settings. Unless it is said below, a deep level stays put while those edges move, so its depth changes by that edge's shift.", "The level (+1/−1) takes more than one electron at once (negative U), and there the charge 0 lies 0.66 eV higher by a hydrogen-like estimate.", "At a charge of +1, it has 1 As at 1.51 Å and 1 Ga at 1.84 Å. At a charge of −1, it has 1 Zn at 1.77 Å and 1 Ga at 1.79 Å.", "The remaining notes are on the crystal's structure and ground state.", "At its size, the gap in r²SCAN is typically 20 to 40% too narrow, by our tests, and can be under half the real one."]}, "run_times": {"this_property": ["Our DFT code, r²SCAN single point (10 atoms, 49 k-points): 7 s on 4 vCPUs (Intel Xeon 6975P-C).", "Our DFT code, HSE06 single point with band energies (10 atoms, 100 k-points, bands at 2 k-points): 1.9 min on 16 vCPUs (AMD EPYC).", "Our DFT code, r²SCAN single point with band energies (10 atoms, 100 k-points, bands at 4 k-points): 11 s on 4 vCPUs (AMD EPYC).", "Our DFT code, r²SCAN DFPT Γ-point phonons, permittivity and Born charges with their ground state (10 atoms, 121 k-points, 484-point k-mesh for the density and further k-points of its own for the field's response): 3.0 min on 16 vCPUs (AMD EPYC).", "pydefect, finite-size charge corrections, 12 runs: 2 s each on 4 vCPUs, summing to 24 s.", "Its runs, timed or not, include those on the perfect crystal, and any on an element, but not those behind its hull of competing phases."]}}